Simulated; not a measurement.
{"formula": "Mn2Ga2Sn", "space_group": "C2/m", "property": "relaxed structure and formation energy", "method": {"name": "r²SCAN", "program": "dft", "known_error": "On magnetic metals in our tests, it missed measured formation enthalpies by 0.08 eV per atom and volumes by 2% on average. Its competing phases and elements may have used one too. Put on one zero, their energies agreed within 0.13 meV per atom in nine of ten, but about one magnetic run in fifty ended in another state."}, "notes": ["A learned potential took the relaxation's first steps, and DFT finished it. No distortion of lower symmetry was looked for, except any that an order of spins or orbitals brings, so the crystal may be unstable against one.", "The values with spin–orbit coupling rest on a further run, with no atom moved and the spins started along c. All the others leave it out.", "The hull is built from a list of measured and predicted phases of these elements, in the same method. Most of those were relaxed by a learned potential and then loosely by DFT, which in a few left the potential's cell as it was.", "In our tests the cohesive energies of 22 transition metals missed by 0.4 eV per atom on average, and a compound carries its elements' errors in proportion.", "The states at the Fermi level are averaged over about 0.1 eV.", "Our list of phases has no other structure of this formula, so none was compared.", "r²SCAN puts grey tin, the reference for Sn, about 0.1 eV per atom too far below white tin, the metal (against the real difference in Mehl et al., arXiv:2010.07168). So a metal's formation energy can be about 0.1 eV too high for each Sn atom, as our fit to measured intermetallics also finds, with a wide scatter. That changes its energy above the hull only where elemental Sn is a competing phase.", "A non-collinear magnetic order, of which none was calculated, may be lower.", "r²SCAN can give a metal moments that are too large, or that the real one lacks, and can choose the wrong order.", "r²SCAN's large moments on Mn made several metals' volumes over 5% too large in our tests."], "caution": "Some of these results are doubtful; see the notes after them.", "structure": {"cell": {"a": 8.183, "b": 4.295, "c": 5.103, "beta": 94.6}, "sites": [["Mn", "4i", 0.3304, 0, 0.1343], ["Ga", "4i", 0.3359, 0, 0.6298], ["Sn", "2a", 0, 0, 0]], "relaxed_in": "r²SCAN", "before_relaxation": {"source": "a guess, made by putting other elements into a known structure and scaling its cell", "space_group": "P-3m1", "cell": {"a": 4.299, "c": 5.25}, "sites": [["Mn", "2d", "1/3", "2/3", 0.1425], ["Ga", "2d", "1/3", "2/3", 0.6351], ["Sn", "1a", 0, 0, 0]]}}, "values": {"formation_energy_eV_per_atom": -0.02, "energy_above_hull_meV_per_atom": 168, "cohesive_energy_eV_per_atom": 3.1, "band_gap_eV": 0.0, "states_at_fermi_level_per_eV_per_atom": 0.34, "unenhanced_sommerfeld_coefficient_mJ_per_K2_per_mol_of_atoms": 0.8, "density_g_per_cm3": 6.84, "volume_Å3_per_atom": 17.88, "magnetic_order": "antiferromagnetic", "kind_of_order_is_decided_in_this_method": true, "net_moment_μB_per_formula_unit": 0.0, "formation_energy_with_spin_orbit_eV_per_atom": -0.02, "band_gap_with_spin_orbit_eV": 0.0, "states_at_fermi_level_with_spin_orbit_per_eV_per_atom": 0.34, "dimensions_of_bonding": 3, "is_polar": false, "nearest_neighbours_Å": {"Mn–Ga": 2.53, "Mn–Sn": 2.68}, "neighbours": {"Mn": "5 Ga at 2.53 to 2.89 Å, 3 Sn (2 at 2.68 and 1 at 2.74 Å) and 2 Mn at 2.82 Å", "Ga": "5 Mn at 2.53 to 2.89 Å, 3 Ga (2 at 2.84 and 1 at 3.09 Å) and 2 Sn at 3.09 Å", "Sn": "6 Mn (4 at 2.68 and 2 at 2.74 Å) and 4 Ga at 3.09 Å"}, "lowest_mixture_of_other_formulas": [{"formula": "MnGa", "space_group": "P4/mmm", "share_of_atoms": 0.8, "formation_energy_eV_per_atom": -0.236, "structure_is_from": "the Materials Project"}, {"formula": "Sn", "share_of_atoms": 0.2}], "energy_above_that_mixture_meV_per_atom": 168}, "notes_on_the_results": {"notes": ["The crystal's relaxation began in space group P-3m1 with 5 atoms in the primitive cell, and didn't keep that symmetry.", "The formation energy is relative to antiferromagnetic δ-Mn (lower in r²SCAN than its usual form), α-Ga and grey Sn.", "Against the structure on which the magnetic orders were first compared, the lowest one's relaxation strains the crystal by up to 8.1% and shifts atoms by up to 0.04 Å."]}, "run_times": {"relaxation_and_ground_state": ["The learned potential PET-OMat, first guess at the structure, which DFT may not use (5 atoms): 7 s on 4 vCPUs (AMD EPYC).", "r²SCAN single point, 9 runs (spin-polarised): from 6 s (5 atoms, 5×5×5 k-mesh) to 16 s (5 atoms, 1,152 k-points) on 4 vCPUs, summing to 1.7 min.", "r²SCAN single point, 7 runs (spin-polarised): from 8 s (10 atoms, 432 k-points, light settings) to 24 s (20 atoms, 288 k-points, light settings) on 16 vCPUs (AMD EPYC), summing to 95 s.", "r²SCAN relaxation, 4 runs (spin-polarised): from 10 s (5 atoms, 486 k-points, 7 steps) to 26 s (10 atoms, 240 k-points, 10 steps) on 16 vCPUs (AMD EPYC), summing to 70 s.", "r²SCAN single point with band energies (10 atoms, 480 k-points, bands at 347 k-points, spin-polarised): 30 s on 16 vCPUs (AMD EPYC).", "r²SCAN single point with density of states (10 atoms, 108 k-points, 864-point k-mesh for the density of states, spin-polarised): 16 s on 16 vCPUs (AMD EPYC).", "r²SCAN+SOC single point with density of states (10 atoms, 108 k-points, 864-point k-mesh for the density of states): 3.1 min on 16 vCPUs (AMD EPYC).", "Together these used 1.9 vCPU-hours."]}}